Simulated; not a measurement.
{"title": "Selective deposition: binding and first reactions of RuCp₂ [bis(cyclopentadienyl)ruthenium] on amorphous SiO₂ with 4.1 F per nm²", "notation": "A star marks what is bound to the surface. Cp is cyclopentadienyl.", "series": [{"series": "Selective deposition: RuCp₂ [bis(cyclopentadienyl)ruthenium] on each surface", "what_changes": "the surface"}, {"series": "Selective deposition: each precursor on amorphous SiO₂ with 4.1 F per nm²", "what_changes": "the precursor"}], "method": {"slab": "The slab was cut from a glass that the learned potential PET-MAD-S 1.6 quenched from the melt, and that r²SCAN+rVV10 relaxed to zero stress. Its lower part is held, and the cut bonds there are capped with H or OH. That potential chose which silanols to condense, and annealed the top, and r²SCAN+rVV10 then chose among several forms. F took the place of every silanol's OH, and one Si bears two. For this record DFT relaxed all but the 34 held atoms of the slab's 95 (Si₂₉H₆O₅₄F₆), in a periodic cell of 12.05 by 12.04 Å at 91° (1.45 nm²) that is 30 Å high.", "dft": "Plane-wave PAW DFT, with a cutoff of 570 eV (around which the plane waves fade out), the Γ point alone, Gaussian smearing of 0.01 eV and a dipole correction. Each gas is one molecule in a box, at the same cutoff. Structures were converged on r²SCAN+rVV10's own forces, to 0.03 eV/Å unless a doubt says otherwise, by our optimiser, in which a learned potential only chooses the next point. Each energy is then a single point with a search for lower electronic states, magnetic ones included. The values in HSE06-D3(BJ), optB88-vdW, rev-vdW-DF2 and ωB97M-V are such single points on r²SCAN+rVV10's structures, and not those methods' own minima or saddles.", "search_for_poses": "Poses of the whole molecule were proposed by the learned potential PET-MAD-S 1.6.0 and another learned potential, from 240 starts and by brief heating. DFT relaxed 6 of the lowest. The bound state is the lowest that stayed whole, of those and of the reactions' own starts, and a lower one may exist.", "search_for_reactions": "The sorts of reaction were chosen by rule, from the molecule's groups and the face's sites. Each was searched with the potential PET-MAD (PET-MAD-S 1.6, learned from r²SCAN without spin), with D3(BJ) added, from many docked starts at a few sites of each kind and from the lowest poses, by climbing from half-made bonds and by driving them. A second search with a learned potential proposed further paths. DFT followed the likeliest paths of the likeliest sorts, going by their tops and by how firmly their products are held. A product is its own path's, and a lower one may lie at another site. A saddle has a negative curvature in DFT, and was followed down on both sides. No barrier was searched for between the gas, the bound state and a path's own start. A lower path, or another reaction altogether, may exist.", "warnings": "The optimiser's points go through the program's interface for dynamics, which can warn of a trajectory's energy whenever the search jumps to an unrelated structure. A real change of electronic state at a given structure shows against its single point, and is then listed as a doubt.", "states": "All of these are r²SCAN+rVV10's, unless a key names another method. An atom's number is its place in the cell, and a bonded neighbour is any atom within about 1.3 times the sum of the covalent radii, which at a saddle can be a mere contact. Energies count from the surface before the step, with any arriving gas far away. An imaginary wavenumber is from DFT's curvature along a direction that the optimiser's model gave, so its size is a lower limit. A slab's gap and edges are those of the whole thin slab at its k-points, surface states and underside included, so they aren't the material's own. Where a molecule has no bound empty level, its LUMO is a state of its box. The dipole is the whole cell's, and is positive where its positive end is on top. Lists of vibrations hold the other atoms still, and so can give a smaller imaginary one. Positions are those of the molecule and the atoms that hold it, with the vacuum along +z."}, "known_errors": ["This method's transition states missed our check against measurements: r²SCAN+rVV10 put 18 of 19, mostly of small molecules on silicon and metals, lower against the gas than experiments do, and was off by 0.38 eV on average (76% of their mean size, or 3.7 decades in a rate at 250 °C), and rev-vdW-DF2 by 0.30 eV (59%). A second check judged r²SCAN+rVV10's mean errors by pass marks that we fixed beforehand. Its measurements are mostly of small molecules, and its desorptions mostly of weakly bound ones, near 200 K. The 55 free-energy barriers to desorption from metals were 22% off, mostly too high, which passes, but is no better than guessing one value for all (rev-vdW-DF2 was 30% off, mostly too low, and misses). Without Au and Ag r²SCAN+rVV10's error is 32%, which would miss. The 31 on bare oxides and graphite were 18% off, which passes (rev-vdW-DF2 was 29% off, and misses). The 20 prefactors of desorption were 1.5 decades off, mostly too high, which only just passes, but is no better than guessing one value for all. The 16 free-energy barriers to a first reaction on metals were 26% off, mostly too low, which misses (rev-vdW-DF2 was 26% off, mostly too low, and misses). The 14 free-energy barriers to a layer's decomposition on metals were 51% off, mostly too high, which misses, and is no better than guessing one value for all (rev-vdW-DF2 was 50% off, and misses). The worst was four times too high, in a perfect layer that left its fragments no free site, and 3 more layers gave no value. The 10 chances that a precursor reacts at a collision were 4.2 decades off, too high in 8, which misses, and is no better than guessing one value for all (rev-vdW-DF2 was 4.0 decades off, too high in 8, and misses). About half of those references are our estimates from the dose that saturates a face, whereas the calculation is for its best site. The 12 chances that H₂ or CH₄ reacts at a collision with a metal were 1.6 decades off, too high in 12, which passes (rev-vdW-DF2 was 1.0 decades off, too high in 10, and passes). The 43 full layers' densities were 27% off, which misses. On metals the outcome was right for 42 of 43 molecules that react on heating, and 18 of 27 that leave whole, which misses. Another 5 of its slowest cases hadn't ended. No rate was checked for a precursor of Mo, Ru or Hf, on a native oxide, or for any precursor on a layer.", "In r²SCAN+rVV10, 39 bound states moved by 0.02 eV on average (1% of the binding), and by 0.2 eV at most. The tops of 34 fastest reactions moved by 0.11 eV (11% of the barrier): four were lower by 0.1 to 0.5 eV, and three were higher, the worst by 0.8 and 1.2 eV. Once a slower reaction's top fell by 0.5 eV, which made it the fastest. Both searches share their potentials and their rules for sites, so they can miss the same path.", "Outside the rates, energies are electronic ones, extrapolated to no smearing, with no zero-point, thermal or entropy terms and no spin–orbit coupling. They hold for this slab and coverage, and the slab's size wasn't varied for this case.", "The face is one ideal slab, without steps, defects or impurities other than any that its description names, and it carries one such molecule in each cell.", "These are calculated steps on ideal slabs, and no forecast of whether or where a film grows, even where the methods agree. A rule that we built on such steps called 22 of 50 published cases of selective deposition rightly (44%), where always saying “no selectivity” gets 25.", "The fluorinated SiO₂ slab isn't in its lowest form. The values here count from the slab as it was prepared, unless they say otherwise."], "binding": {"value": {"quantity": "adsorption energy, which is negative where it binds. With its sign turned it's the barrier to desorption, if none lies in the way of adsorption", "eV": {"r²SCAN+rVV10": -0.62, "HSE06-D3(BJ)": -0.72, "optB88-vdW": -0.81, "rev-vdW-DF2": -0.53, "ωB97M-V": -0.68}, "agreement": "The slab's 5 methods with dispersion agree on the sign, and span 0.28 eV, or 45% of r²SCAN+rVV10's value."}, "relaxed_poses_above_the_lowest_in_r²SCAN+rVV10_eV": "0.00, 0.00, 0.00, 0.00, 0.00, 0.00. These are the relaxations' own energies, before any search for a lower magnetic state.", "held_by": "no bond or hydrogen bond, going by distances", "shortest_distances_Å": {"its H to the face's Si": 2.98}, "states": {"the surface alone": {"bonded_neighbours_Å": {"Si75": "O73 1.61, O64 1.62, O80 1.63, O89 1.64", "F94": "Si74 1.56"}, "bader_charges_e": {"Si75": 3.35, "F94": -0.85}, "gap_eV": {"r²SCAN+rVV10": 6.5, "HSE06-D3(BJ)": 7.66}, "band_edges_from_the_vacuum_eV": {"r²SCAN+rVV10": {"highest_filled": -8.84, "lowest_empty": -2.34}, "HSE06-D3(BJ)": {"highest_filled": -9.82, "lowest_empty": -2.16}}, "dipole_e_Å": -0.89}, "the free molecule": {"bonded_neighbours_Å": {"Ru96": "10 C at 2.18 to 2.18", "H113": "C108 1.08", "H115": "C110 1.08"}, "bader_charges_e": {"Ru96": 0.66, "H113": 0.04, "H115": 0.04}, "homo_lumo_gap_eV": {"r²SCAN+rVV10": 4.29, "HSE06-D3(BJ)": 5.16}}, "the bound molecule": {"bonded_neighbours_Å": {"Si75": "O73 1.61, O64 1.62, O80 1.63, O89 1.64", "F94": "Si74 1.56", "Ru96": "10 C at 2.18 to 2.18", "H113": "C108 1.08", "H115": "C110 1.08"}, "bader_charges_e": {"Si75": 3.35, "F94": -0.86, "Ru96": 0.67, "H113": 0.03, "H115": 0.07, "sum over the atoms from the gas": 0.03}, "gap_eV": {"r²SCAN+rVV10": 2.6, "HSE06-D3(BJ)": 3.56}, "dipole_e_Å": -0.79}}, "vibrations": {"method": "r²SCAN+rVV10, harmonic, with imaginary wavenumbers written as negative", "moving_atoms": "C10H10Ru", "zero_point_energy_less_the_reactants_eV": 0.02, "wavenumbers_per_cm": [3254, 3248, 3245, 3238, 3229, 3228, 3217, 3215, 3214, 3211, 1434, 1432, 1430, 1429, 1384, 1381, 1366, 1362, 1268, 1267, 1123, 1120, 1072, 1065, 1063, 1055, 1016, 1015, 1006, 1005, 901, 894, 890, 882, 850, 848, 847, 844, 823, 821, 820, 817, 809, 800, 613, 612, 592, 590, 451, 449, 396, 394, 382, 332, 155, 152, 81, 51, 47, 46, 35, 33, 25]}, "positions_Å": "O64 0.23 9.35 13.34; O73 2.27 9.50 14.89; Si74 7.37 1.93 14.81; Si75 1.14 8.48 14.36; O80 0.07 7.81 15.39; O89 1.94 7.19 13.73; F94 7.30 2.87 16.05; Ru96 3.10 3.80 16.93; C97 1.35 2.51 16.93; C98 2.43 1.82 17.55; C99 3.48 1.68 16.59; C100 3.04 2.29 15.37; C101 1.72 2.79 15.58; H102 0.40 2.76 17.39; H103 2.46 1.47 18.57; H104 4.43 1.21 16.75; H105 3.60 2.35 14.45; H106 1.10 3.30 14.86; C107 2.83 5.53 18.23; C108 2.94 5.97 16.87; C109 4.22 5.59 16.38; C110 4.91 4.91 17.43; C111 4.05 4.87 18.57; H112 1.98 5.67 18.87; H113 2.17 6.51 16.33; H114 4.60 5.79 15.39; H115 5.90 4.50 17.37; H116 4.28 4.43 19.52"}, "reactions": [{"sort": "scission of its Ru–C₅H₅ bond", "equation": "RuCp₂ → Ru(C₅H₅)* + C₅H₅*, opening one of the face's Si–O bonds", "reacting_bonds": {"where_the_path's_search_began": "with the molecule's Ru brought to an O atom bonded to two Si, and its C to a Si atom bonded to two F and two O, across the bond between those", "bonds_to_form": ["Ru96–O70", "C97–Si72"], "bonds_to_break": ["Ru96–C97", "Ru96–C98", "Ru96–C99", "Ru96–C100", "Ru96–C101", "O70–Si72"]}, "outcome": "Three saddles were found on the path.", "values": [{"quantity": "barrier, from the bound molecule to the highest saddle", "eV": {"r²SCAN+rVV10": 3.41, "HSE06-D3(BJ)": 3.51, "optB88-vdW": 3.25, "rev-vdW-DF2": 3.38, "ωB97M-V": 3.43}, "agreement": "The slab's 5 methods with dispersion span 0.26 eV, or 8% of r²SCAN+rVV10's value."}, {"quantity": "energy of the highest saddle, from the reactants apart", "eV": {"r²SCAN+rVV10": 2.79, "HSE06-D3(BJ)": 2.78, "optB88-vdW": 2.44, "rev-vdW-DF2": 2.84, "ωB97M-V": 2.75}, "agreement": "The slab's 5 methods with dispersion agree on the sign, and span 0.40 eV, or 14% of r²SCAN+rVV10's value."}, {"quantity": "reaction energy with all the products on the surface, from the reactants apart", "eV": {"r²SCAN+rVV10": 2.66, "HSE06-D3(BJ)": 2.64, "optB88-vdW": 2.31, "rev-vdW-DF2": 2.73, "ωB97M-V": 2.62}, "agreement": "The slab's 5 methods with dispersion agree on the sign, and span 0.42 eV, or 16% of r²SCAN+rVV10's value."}], "notes": ["Where two minima follow each other on the path, the saddle between them wasn't located. They can differ in conformation or in bonding."], "states": [{"state": "the path's start", "is": "a minimum", "energy_eV": -0.56, "lengths_Å": {"Ru96–O70": 6.06, "C97–Si72": 4.51, "Ru96–C97": 2.18, "Ru96–C98": 2.17, "Ru96–C99": 2.17, "Ru96–C100": 2.18, "Ru96–C101": 2.18, "O70–Si72": 1.61}, "bonded_neighbours_Å": {"O70": "Si72 1.61, Si79 1.61", "Si72": "F92 1.56, F93 1.58, O60 1.60, O70 1.61", "Ru96": "10 C at 2.17 to 2.18", "C97": "H102 1.08, C101 1.43, C98 1.43, Ru96 2.18", "C98": "H103 1.08, C97 1.43, C99 1.43, Ru96 2.17", "C99": "H104 1.08, C100 1.43, C98 1.43, Ru96 2.17", "C100": "H105 1.08, C101 1.43, C99 1.43, Ru96 2.18", "C101": "H106 1.08, C97 1.43, C100 1.43, Ru96 2.18"}, "bader_charges_e": {"O70": -1.67, "Si72": 3.38, "Ru96": 0.68, "C97": -0.12, "C98": -0.12, "C99": -0.12, "C100": -0.12, "C101": -0.11, "sum over the atoms from the gas": 0.04}, "gap_eV": {"r²SCAN+rVV10": 2.67, "HSE06-D3(BJ)": 3.63}, "dipole_e_Å": -0.81}, {"state": "saddle 1", "is": "a saddle", "energy_eV": 1.63, "lengths_Å": {"Ru96–O70": 3.32, "C97–Si72": 1.95, "Ru96–C97": 2.57, "Ru96–C98": 2.33, "Ru96–C99": 2.22, "Ru96–C100": 2.17, "Ru96–C101": 2.25, "O70–Si72": 1.67}, "angles_deg": {"C97–Ru96–O70": 65, "C98–Ru96–O70": 94, "C99–Ru96–O70": 124, "C100–Ru96–O70": 110, "C101–Ru96–O70": 73, "Si72–O70–Ru96": 70, "Ru96–C97–Si72": 88, "O70–Si72–C97": 125}, "imaginary_wavenumber_per_cm": 92, "bonded_neighbours_Å": {"O70": "Si79 1.57, Si72 1.67", "Si72": "O60 1.66, O70 1.67, F93 1.66, F92 1.73, C97 1.95", "Ru96": "9 C at 2.12 to 2.33", "C97": "H102 1.10, C98 1.49, C101 1.49, Si72 1.95", "C98": "H103 1.08, C99 1.40, C97 1.49, Ru96 2.33", "C99": "H104 1.08, C98 1.40, C100 1.44, Ru96 2.22", "C100": "H105 1.08, C101 1.41, C99 1.44, Ru96 2.17", "C101": "H106 1.08, C100 1.41, C97 1.49, Ru96 2.25"}, "bader_charges_e": {"O70": -1.67, "Si72": 3.29, "Ru96": 0.81, "C97": -0.56, "C98": -0.08, "C99": -0.09, "C100": -0.09, "C101": -0.11, "sum over the atoms from the gas": 0.17}, "gap_eV": {"r²SCAN+rVV10": 2.37, "HSE06-D3(BJ)": 3.48}, "dipole_e_Å": 0.31}, {"state": "intermediate 1", "is": "a minimum", "energy_eV": 1.61, "lengths_Å": {"Ru96–O70": 3.35, "C97–Si72": 1.92, "Ru96–C97": 2.68, "Ru96–C98": 2.39, "Ru96–C99": 2.24, "Ru96–C100": 2.16, "Ru96–C101": 2.25, "O70–Si72": 1.67}, "other_bonds_since_the_reactants": "F92–Ru96 formed"}, {"state": "intermediate 2", "is": "a minimum", "energy_eV": 1.61, "lengths_Å": {"Ru96–O70": 3.34, "C97–Si72": 1.92, "Ru96–C97": 2.67, "Ru96–C98": 2.38, "Ru96–C99": 2.24, "Ru96–C100": 2.16, "Ru96–C101": 2.26, "O70–Si72": 1.67}, "other_bonds_since_the_reactants": "F92–Ru96 formed"}, {"state": "saddle 2", "is": "a saddle", "energy_eV": 1.92, "lengths_Å": {"Ru96–O70": 2.76, "C97–Si72": 1.91, "Ru96–C97": 3.04, "Ru96–C98": 3.3, "Ru96–C99": 2.9, "Ru96–C100": 2.23, "Ru96–C101": 2.27, "O70–Si72": 1.69}, "angles_deg": {"C97–Ru96–O70": 64, "C98–Ru96–O70": 85, "C99–Ru96–O70": 109, "C100–Ru96–O70": 112, "C101–Ru96–O70": 76, "Si72–O70–Ru96": 87, "Ru96–C97–Si72": 75, "O70–Si72–C97": 118}, "imaginary_wavenumber_per_cm": 72, "bonded_neighbours_Å": {"O70": "Si79 1.58, Si72 1.69", "Si72": "O60 1.65, O70 1.69, F93 1.66, F92 1.81, C97 1.91", "Ru96": "C109 2.09, C110 2.09, C111 2.11, C108 2.18, C107 2.19, C100 2.23, C101 2.27, F92 2.21", "C97": "H102 1.09, C98 1.48, C101 1.50, Si72 1.91", "C98": "H103 1.08, C99 1.36, C97 1.48", "C99": "H104 1.08, C98 1.36, C100 1.45", "C100": "H105 1.08, C101 1.40, C99 1.45, Ru96 2.23", "C101": "H106 1.08, C100 1.40, C97 1.50, Ru96 2.27"}, "bader_charges_e": {"O70": -1.66, "Si72": 3.28, "Ru96": 0.85, "C97": -0.62, "C98": -0.01, "C99": -0.05, "C100": -0.1, "C101": -0.14, "sum over the atoms from the gas": 0.14}, "gap_eV": {"r²SCAN+rVV10": 2.09, "HSE06-D3(BJ)": 3.22}, "dipole_e_Å": 0.02, "other_bonds_since_the_reactants": "F92–Ru96 formed"}, {"state": "intermediate 3", "is": "a minimum", "energy_eV": 1.83, "lengths_Å": {"Ru96–O70": 2.34, "C97–Si72": 1.89, "Ru96–C97": 3.13, "Ru96–C98": 3.52, "Ru96–C99": 3.13, "Ru96–C100": 2.3, "Ru96–C101": 2.28, "O70–Si72": 1.73}, "other_bonds_since_the_reactants": "F92–Ru96 formed"}, {"state": "saddle 3", "is": "a saddle", "energy_eV": 2.79, "lengths_Å": {"Ru96–O70": 2.07, "C97–Si72": 1.89, "Ru96–C97": 4.45, "Ru96–C98": 4.95, "Ru96–C99": 4.95, "Ru96–C100": 4.51, "Ru96–C101": 4.23, "O70–Si72": 2.23}, "angles_deg": {"C97–Ru96–O70": 65, "C98–Ru96–O70": 75, "C99–Ru96–O70": 91, "C100–Ru96–O70": 95, "C101–Ru96–O70": 80, "Si72–O70–Ru96": 96, "Ru96–C97–Si72": 39, "O70–Si72–C97": 158}, "imaginary_wavenumber_per_cm": 99, "bonded_neighbours_Å": {"O70": "Si79 1.59, Si72 2.23, Ru96 2.07", "Si72": "F93 1.59, F92 1.66, O60 1.63, O70 2.23, C97 1.89", "Ru96": "O70 2.07, C110 2.08, C109 2.09, C108 2.09, C107 2.11, C111 2.12, F92 2.18", "C97": "H102 1.09, C98 1.48, C101 1.49, Si72 1.89", "C98": "H103 1.08, C99 1.36, C97 1.48", "C99": "H104 1.08, C98 1.36, C100 1.45", "C100": "H105 1.08, C101 1.36, C99 1.45", "C101": "H106 1.08, C100 1.36, C97 1.49"}, "bader_charges_e": {"O70": -1.52, "Si72": 3.26, "Ru96": 0.85, "C97": -0.66, "C98": -0.06, "C99": -0.03, "C100": -0.03, "C101": -0.07, "sum over the atoms from the gas": 0.07}, "gap_eV": {"r²SCAN+rVV10": 2.57, "HSE06-D3(BJ)": 3.74}, "dipole_e_Å": -0.43, "other_bonds_since_the_reactants": "F92–Ru96 formed"}, {"state": "the path's end", "is": "a minimum", "energy_eV": 2.66, "lengths_Å": {"Ru96–O70": 2.02, "C97–Si72": 1.86, "Ru96–C97": 4.78, "Ru96–C98": 5.17, "Ru96–C99": 5.16, "Ru96–C100": 4.8, "Ru96–C101": 4.6, "O70–Si72": 2.85}, "bonded_neighbours_Å": {"O70": "Si79 1.58, Ru96 2.02", "Si72": "F93 1.57, F92 1.62, O60 1.62, C97 1.86", "Ru96": "O70 2.02, C109 2.07, C108 2.08, C110 2.09, C107 2.11, C111 2.14, F92 2.27", "C97": "H102 1.09, C98 1.49, C101 1.50, Si72 1.86", "C98": "H103 1.08, C99 1.35, C97 1.49", "C99": "H104 1.08, C98 1.35, C100 1.44", "C100": "H105 1.08, C101 1.35, C99 1.44", "C101": "H106 1.08, C100 1.35, C97 1.50"}, "bader_charges_e": {"O70": -1.49, "Si72": 3.25, "Ru96": 0.86, "C97": -0.73, "C98": -0.06, "C99": -0.02, "C100": -0.03, "C101": -0.07, "sum over the atoms from the gas": 0.06}, "gap_eV": {"r²SCAN+rVV10": 2.56, "HSE06-D3(BJ)": 3.94}, "dipole_e_Å": -0.47, "other_bonds_since_the_reactants": "F92–Ru96 formed"}], "vibrations_at_its_top": {"method": "r²SCAN+rVV10, harmonic, with imaginary wavenumbers written as negative", "moving_atoms": "C10H10F2O2RuSi", "zero_point_energy_less_the_reactants_eV": -0.02, "wavenumbers_per_cm": [3233, 3232, 3224, 3222, 3221, 3212, 3207, 3203, 3184, 3102, 1590, 1490, 1434, 1417, 1409, 1377, 1370, 1308, 1268, 1225, 1134, 1122, 1106, 1069, 1061, 1044, 1016, 1014, 999, 985, 966, 946, 935, 915, 910, 899, 898, 874, 863, 852, 850, 839, 837, 829, 826, 792, 737, 718, 711, 594, 589, 588, 581, 565, 503, 481, 461, 432, 416, 401, 372, 343, 295, 242, 204, 184, 153, 146, 120, 111, 92, 78, 72, 66, 58, 52, 40, -89]}, "positions_Å": {"saddle 3": "O60 7.86 5.97 13.10; O70 9.67 7.11 14.83; Si72 7.72 6.04 14.72; Si79 11.17 6.59 14.85; F92 7.41 7.58 15.22; F93 8.65 4.91 15.35; Ru96 9.09 8.43 16.32; C97 6.04 5.37 15.29; C98 4.89 6.23 14.94; C99 4.42 6.83 16.06; C100 5.18 6.36 17.20; C101 6.11 5.47 16.78; H102 5.98 4.36 14.89; H103 4.49 6.33 13.94; H104 3.60 7.53 16.12; H105 5.02 6.68 18.22; H106 6.82 4.93 17.39; C107 9.11 10.29 17.33; C108 10.44 9.75 17.24; C109 10.45 8.49 17.91; C110 9.12 8.24 18.39; C111 8.30 9.37 18.05; H112 8.76 11.21 16.89; H113 11.27 10.21 16.74; H114 11.29 7.82 17.99; H115 8.78 7.35 18.91; H116 7.24 9.46 18.24", "the path's end": "O60 7.70 5.91 13.09; O70 9.73 7.42 14.66; Si72 7.34 5.87 14.67; Si79 11.14 6.72 14.80; F92 7.28 7.37 15.26; F93 8.48 5.05 15.38; Ru96 9.02 8.42 16.26; C97 5.70 5.16 15.19; C98 4.61 6.11 14.85; C99 4.17 6.69 15.99; C100 4.89 6.14 17.12; C101 5.76 5.20 16.69; H102 5.60 4.17 14.75; H103 4.26 6.28 13.85; H104 3.41 7.45 16.07; H105 4.73 6.42 18.15; H106 6.44 4.61 17.28; C107 9.04 10.24 17.34; C108 10.36 9.67 17.26; C109 10.31 8.38 17.89; C110 8.95 8.17 18.33; C111 8.18 9.33 18.01; H112 8.74 11.19 16.91; H113 11.23 10.12 16.81; H114 11.13 7.68 17.99; H115 8.58 7.27 18.81; H116 7.13 9.46 18.18"}}], "rates": {"about": "Rates are by transition-state theory, from each named method's energies on r²SCAN+rVV10's structures, with a value for each temperature. The spread is the range of the methods' logarithms. rev-vdW-DF2 and optB88-vdW are close kin, so their agreement shows little. Gases are ideal, with their translation, rigid rotation, symmetry number and spin. Calculated vibrations are r²SCAN+rVV10's harmonic ones, of the whole molecule and of the surface's light atoms that it engages. A small imaginary one counts as real, and any under 50 cm⁻¹ is raised to that. Every site is taken to cover 0.2 nm², to match the calculated one, to ignore its neighbours and to trap each molecule that strikes it while it's empty. Desorption follows from that by detailed balance. “At once” marks a constant over kT/h, about 10¹³ s⁻¹, where this theory fails and no spread is given. A reaction's rate is how fast an unreacted site is converted for good, if that were its only reaction. A product can fall back until its by-product leaves, or until a further step uses it up, which is assumed to take a second. Only the time that a site spends unreacted is counted, so a rate can exceed that step's. The rate includes the wait for a molecule, so it can't exceed the collisions, and methods that all reach that limit may still differ on the barrier. Tunnelling, other conformers and a weakly bound molecule's free gliding are left out, so the spread isn't the whole error. These are single steps on an ideal face, and not rates of growth.", "celsius": [150, 250, 350, 450], "gas_pressure_Pa": 10, "log10_collisions_with_a_site_per_second": [4.2, 4.2, 4.1, 4.1], "the_whole_molecule": {"vibrations": "calculated", "entropy_of_adsorption_J_per_mol_K_at_250_C_and_1_bar": -156, "desorption": {"log10_prefactor_per_second_at_250_C": 16.1, "arrhenius_activation_energy_eV_at_250_C": {"r²SCAN+rVV10": 0.51, "rev-vdW-DF2": 0.42, "optB88-vdW": 0.69, "HSE06-D3(BJ)": 0.61, "ωB97M-V": 0.56}, "log10_rate_constant_per_second": {"r²SCAN+rVV10": [10.1, 11.2, 12.0, 12.5], "rev-vdW-DF2": [11.1, 12.1, 12.7, 13.2], "optB88-vdW": [7.8, 9.4, 10.5, 11.2], "HSE06-D3(BJ)": [8.9, 10.3, 11.2, 11.9], "ωB97M-V": [9.4, 10.7, 11.6, 12.2], "spread": [3.3, 2.7, 2.2, 2.0]}}, "log10_share_of_sites_taken_if_it_did_not_react": {"r²SCAN+rVV10": [-5.8, -7.1, -7.9, -8.4], "rev-vdW-DF2": [-6.9, -7.9, -8.6, -9.1], "optB88-vdW": [-3.6, -5.3, -6.4, -7.1], "HSE06-D3(BJ)": [-4.7, -6.1, -7.1, -7.7], "ωB97M-V": [-5.2, -6.5, -7.4, -8.1], "spread": [3.3, 2.6, 2.2, 2.0]}}, "reactions": [{"equation": "RuCp₂ → Ru(C₅H₅)* + C₅H₅*, opening one of the face's Si–O bonds", "note": "By r²SCAN+rVV10 at 150 °C its product mostly falls back, so its rate rests on the assumed further step, and would be higher if that is quicker.", "vibrations": "calculated", "over_its_transition_state_from_the_bound_molecule": {"log10_prefactor_per_second_at_250_C": 12.6, "arrhenius_activation_energy_eV_at_250_C": {"r²SCAN+rVV10": 3.39, "rev-vdW-DF2": 3.35, "optB88-vdW": 3.23, "HSE06-D3(BJ)": 3.48, "ωB97M-V": 3.41}, "log10_rate_constant_per_second": {"r²SCAN+rVV10": [-27.8, -20.1, -14.8, -11.1], "rev-vdW-DF2": [-27.3, -19.7, -14.5, -10.8], "optB88-vdW": [-25.8, -18.5, -13.5, -9.9], "HSE06-D3(BJ)": [-28.9, -21.0, -15.6, -11.7], "ωB97M-V": [-28.0, -20.2, -15.0, -11.1], "spread": [3.1, 2.5, 2.1, 1.8]}}, "log10_reverse_rate_constant_per_second": {"r²SCAN+rVV10": [10.9, 11.2, 11.4, 11.6], "rev-vdW-DF2": [11.2, 11.4, 11.6, 11.7], "optB88-vdW": [11.0, 11.3, 11.5, 11.6], "HSE06-D3(BJ)": [10.9, 11.2, 11.4, 11.5], "ωB97M-V": [10.9, 11.2, 11.4, 11.6], "spread": [0.3, 0.2, 0.2, 0.2]}, "log10_rate_of_first_reaching_its_product_per_site_per_second": {"r²SCAN+rVV10": [-33.6, -27.2, -22.7, -19.5], "rev-vdW-DF2": [-34.2, -27.6, -23.1, -19.8], "optB88-vdW": [-29.4, -23.8, -19.9, -17.0], "HSE06-D3(BJ)": [-33.5, -27.1, -22.6, -19.4], "ωB97M-V": [-33.2, -26.8, -22.4, -19.2], "spread": [4.8, 3.8, 3.2, 2.8]}, "log10_rate_per_site_per_second": {"r²SCAN+rVV10": [-44.6, -38.4, -34.1, -31.0], "rev-vdW-DF2": [-45.5, -39.1, -34.7, -31.5], "optB88-vdW": [-40.4, -35.0, -31.3, -28.6], "HSE06-D3(BJ)": [-44.4, -38.2, -34.0, -30.9], "ωB97M-V": [-44.1, -38.0, -33.8, -30.8], "spread": [5.1, 4.1, 3.4, 2.9]}}]}, "notes_on_the_results": {"doubts": ["This is one patch of 1.5 nm² of one glass, whose sites differ from each other and from other patches'. It has strained small rings, and hollows about 5 Å deep. Its highest filled level lies at its back."]}, "run_times": ["placing of the adsorbate's starts, by geometry alone: 4 s on 4 vCPUs (AMD EPYC).", "relaxations with a learned potential, and not DFT, 2 runs (116 atoms): 2 to 61 s each on one shared H100.", "anneals by molecular dynamics, and relaxations with a learned potential, and not DFT, 2 runs (116 atoms): 45 to 46 s each on one shared H100.", "search for poses with the learned potential PET-MAD-S 1.6.0 and D3 (116 atoms): 2,215 s on 16 vCPUs (AMD EPYC).", "r²SCAN+rVV10 relaxation, with the learned potential PET-MAD choosing the steps, 10 runs (95 to 116 atoms): 42 to 233 s each on 16 vCPUs (AMD EPYC, Intel Xeon).", "r²SCAN+rVV10 single point, with a search for lower electronic states, 13 runs (95 to 116 atoms): 58 to 396 s each on 16 vCPUs (AMD EPYC, Intel Xeon).", "r²SCAN+rVV10 relaxation of a molecule in the DFT code, with the learned potential PET-MAD choosing the steps (21 atoms): 35 s on 8 vCPUs (AMD EPYC).", "r²SCAN+rVV10 single point of a molecule in the DFT code, with a search for lower electronic states (21 atoms): 46 s on 8 vCPUs (AMD EPYC).", "search for the step's paths with the learned potential PET-MAD and D3(BJ) (116 atoms): 13,124 s on 16 vCPUs (AMD EPYC).", "first guesses at the step's saddles with the learned potential PET-MAD and D3(BJ) (116 atoms): 746 s on 16 vCPUs (AMD EPYC).", "searches for saddles and their ends with a learned potential, and not DFT, 3 runs (116 atoms): 31 to 298 s each on one shared H100.", "turning groups about their bonds, with no energies: 2 s on 4 vCPUs (AMD EPYC).", "checks of the proposed structures with the learned potential PET-MAD and D3(BJ) (116 atoms): 258 s on 8 vCPUs (AMD EPYC).", "r²SCAN+rVV10 search for saddles and their ends in the DFT code, with the learned potential PET-MAD choosing the steps (116 atoms): 5,743 s on 32 vCPUs (Intel Xeon).", "rev-vdW-DF2 single point of a molecule in the DFT code, with a search for lower electronic states (21 atoms): 39 s on 8 vCPUs (AMD EPYC).", "optB88-vdW single point of a molecule in the DFT code, with a search for lower electronic states (21 atoms): 57 s on 8 vCPUs (AMD EPYC).", "HSE06-D3(BJ) single point of a molecule in the DFT code, with a search for lower electronic states (21 atoms): 39 s on 16 vCPUs (AMD EPYC).", "ωB97M-V single point of a molecule in the DFT code, with a search for lower electronic states (21 atoms): 126 s on 16 vCPUs (AMD EPYC).", "rev-vdW-DF2 single point, with a search for lower electronic states, 2 runs (95 to 116 atoms): 90 to 117 s each on 16 vCPUs (Intel Xeon).", "optB88-vdW single point, with a search for lower electronic states, 2 runs (95 to 116 atoms): 38 to 108 s each on 16 vCPUs (AMD EPYC, Intel Xeon).", "HSE06-D3(BJ) single point, with a search for lower electronic states, 2 runs (95 to 116 atoms): 239 to 425 s each on 16 vCPUs (AMD EPYC, Intel Xeon).", "ωB97M-V single point, with a search for lower electronic states, 2 runs (95 to 116 atoms): 359 to 2,337 s each on 16 vCPUs (AMD EPYC, Intel Xeon).", "rev-vdW-DF2 single points on 5 structures in the DFT code, with a search for lower electronic states (116 atoms): 446 s on 16 vCPUs (AMD EPYC).", "optB88-vdW single points on 5 structures in the DFT code, with a search for lower electronic states (116 atoms): 508 s on 16 vCPUs (Intel Xeon).", "HSE06-D3(BJ) single points on 5 structures in the DFT code, with a search for lower electronic states (116 atoms): 1,268 s on 16 vCPUs (AMD EPYC).", "a run of the DFT code that needed more memory (116 atoms): 3,067 s on 16 vCPUs (AMD EPYC).", "ωB97M-V single points on 5 structures in the DFT code, with a search for lower electronic states (116 atoms): 4,520 s on 32 vCPUs (Intel Xeon).", "r²SCAN+rVV10 force constants by finite differences in the DFT code, 8 runs (95 to 116 atoms): 215 to 2,936 s each on 16 vCPUs (AMD EPYC, Intel Xeon).", "r²SCAN+rVV10 force constants by finite differences in the DFT code (21 atoms): 751 s on 8 vCPUs (AMD EPYC)."]}